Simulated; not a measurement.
{"formula": "Ba2MgB6O12", "space_group": "R-3", "property": "Seebeck coefficient against doping and temperature", "of": {"carriers": "electrons"}, "method": {"name": "Boltzmann equation at a constant relaxation time, on HSE06's bands with spin–orbit coupling, as our own script fitted them to its levels and r²SCAN's", "program": "The DFT code and BoltzTraP2 26.3.1"}, "notes": ["BoltzTraP2 interpolated the bands from 102 k-points that symmetry leaves distinct, and misses further points near the edges by about 1 meV.", "Each mass is that of one parabolic band with as many electrons and the same conductivity or Seebeck coefficient.", "The values without an axis are for grains of all orientations side by side.", "While one sign of carrier conducts, the coefficient depends on how the relaxation time changes with energy, and not on its length. The second set of values has scattering in proportion to the density of states, which in doped crystals missed measurements by more, nearly always falling short, and sometimes had the wrong sign.", "Doping only moves the Fermi level in the static crystal's bands, which is crude at 10²¹ per cm³. Phonon drag and polarons are left out, and whether the crystal can be so doped or so heated isn't calculated.", "The remaining notes are on the crystal's structure and ground state.", "The gap in r²SCAN is typically 20 to 30% too narrow, by our tests."], "caution": "Some of these results are doubtful; see the notes after them.", "structure": {"cell": {"a": 7.079, "c": 16.611}, "sites": [["Ba", "6c", 0, 0, 0.2114], ["Mg", "3a", 0, 0, 0], ["B", "18f", 0.0563, 0.2245, 0.5885], ["O", "18f", 0.005, 0.7674, 0.0794], ["O", "18f", 0.0534, 0.2153, 0.4113]], "relaxed_in": "r²SCAN", "starting_structure": "a measured one from the Crystallography Open Database"}, "values": {"net_doping_per_cm3": [1e+18, 1e+19, 1e+20, 1e+21], "seebeck_coefficient_microvolt_per_K": {"300 K": [-415, -224, -74, -45], "600 K": [-507, -311, -135, -71], "900 K": [-571, -374, -192, -93]}, "seebeck_coefficient_with_scattering_by_density_of_states_microvolt_per_K": {"300 K": [-364, -178, -44, 70], "600 K": [-452, -258, -86, 53], "900 K": [-504, -308, -122, 29]}, "seebeck_coefficient_by_axis_microvolt_per_K": {"a": {"300 K": [-415, -223, -74, -39], "600 K": [-506, -310, -134, -61], "900 K": [-568, -371, -188, -82]}, "c": {"300 K": [-416, -224, -75, -52], "600 K": [-508, -312, -137, -81], "900 K": [-574, -378, -197, -104]}}, "conductivity_over_relaxation_time_1e18_per_ohm_m_s": {"300 K": [0.051, 0.51, 4.7, 26], "600 K": [0.048, 0.48, 4.5, 24], "900 K": [0.042, 0.42, 3.9, 22]}, "conductivity_over_relaxation_time_by_axis_1e18_per_ohm_m_s": {"a": {"300 K": [0.043, 0.43, 4.0, 21], "600 K": [0.04, 0.4, 3.7, 19], "900 K": [0.035, 0.35, 3.2, 17]}, "c": {"300 K": [0.068, 0.67, 6.3, 36], "600 K": [0.064, 0.63, 6.0, 34], "900 K": [0.056, 0.56, 5.2, 31]}}, "fermi_level_above_the_conduction_band_bottom_eV": {"300 K": [-0.06, 0.01, 0.13, 0.44], "600 K": [-0.18, -0.05, 0.11, 0.4], "900 K": [-0.32, -0.14, 0.07, 0.36]}, "conductivity_mass_in_electron_masses": {"300 K": [0.55, 0.55, 0.59, 1.1], "600 K": [0.59, 0.59, 0.63, 1.2], "900 K": [0.67, 0.67, 0.73, 1.3]}, "seebeck_mass_in_electron_masses": {"300 K": [0.54, 0.55, 0.55, 1.5], "600 K": [0.55, 0.56, 0.57, 1.2], "900 K": [0.61, 0.61, 0.65, 1.1]}, "highest_power_factor_over_relaxation_time_1e10_W_per_m_K2_s": {"300 K": 5.2, "600 K": 12, "900 K": 19}, "doping_at_that_power_factor_per_cm3": {"300 K": 1e+21, "600 K": 1e+21, "900 K": 1e+21}, "seebeck_coefficient_at_that_power_factor_microvolt_per_K": {"300 K": -45, "600 K": -71, "900 K": -93}, "with_a_coefficient_of_at_least_100_microvolt_per_K": {"highest_power_factor_over_relaxation_time_1e10_W_per_m_K2_s": {"300 K": 3.1, "600 K": 8.2, "900 K": 18}, "doping_at_that_power_factor_per_cm3": {"300 K": 3e+19, "600 K": 1e+20, "900 K": 7e+20}, "seebeck_coefficient_at_that_power_factor_microvolt_per_K": {"300 K": -136, "600 K": -135, "900 K": -100}}, "gap_of_these_bands_eV": 7.19}, "ground_state": {"method": "r²SCAN", "program": "dft", "energy_above_hull_meV_per_atom": 0, "magnetic_order": "none"}, "notes_on_the_results": {"notes": ["The bands are r²SCAN's, corrected by a fit to HSE06's own levels at 34 k-points. Near the edges the fit misses a point that is left out of it by about 4 meV, on average.", "The bands have a gap of 7.19 eV, against a gap of 6.10 eV in r²SCAN with spin–orbit coupling.", "Within 0.3 eV of their bottom, the conduction bands have minima at Γ (one valley).", "The highest power factor is sought among the dopings of 10¹⁷ to 10²¹ per cm³ that give the coefficient the carriers' own sign, and leave the Fermi level within 0.5 eV of the gap. At 300, 600 and 900 K it is still rising at one of those limits. At 300, 600 and 900 K its coefficient is under 100 μV/K in size, so the carriers' own conduction of heat would leave a poor thermoelectric."], "on_the_method": {"known_error": "In our only tests with gaps over 1 eV in r²SCAN, on three oxides and TiCoSb, whose gaps reach 2.2 eV, it fell short of all 14 measured coefficients, typically by a third."}}, "run_times": {"this_property": ["r²SCAN+SOC single point with band energies, 5 runs (21 atoms, 50 k-points): from 9 s (bands at 4 k-points) to 38 s (bands at 77 k-points) on 16 vCPUs (AMD EPYC), summing to 1.7 min.", "Gaussian-process model of a hybrid's correction to the bands, 3 runs: 1 to 2 s each on 4 vCPUs (Intel Xeon), summing to 4 s.", "HSE06+SOC single point with band energies, 2 runs (21 atoms, 16 k-points, light settings): 99 s (bands at 12 k-points) and 2.5 min (bands at 18 k-points) on 16 vCPUs (AMD EPYC).", "BoltzTraP2, band interpolation and Boltzmann transport (21 atoms, 15 bands, 102 irreducible k-points): 6 s on 4 vCPUs (Intel Xeon).", "BoltzTraP2, band interpolation and search for valleys (21 atoms, 15 bands, 102 irreducible k-points): 2 s on 4 vCPUs (Intel Xeon).", "Together these used 94 vCPU-minutes."]}}